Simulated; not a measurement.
{"film": "porous organosilicate glass (SiCOH) with two methyl groups to three Si", "guest": "Os", "charge": "0", "method": "Plane-wave PAW DFT in our DFT code, at Γ, in fixed periodic cells with one added atom of the guest. Many starts were proposed by a learned potential, and r²SCAN found every structure here, with a cutoff of 330 eV, coarse grids and a held total spin. Energies are single points at those structures, with a free spin and the program's search for lower electronic states, in r²SCAN, r²SCAN+rVV10 and PBEsol at 570 eV, and in HSE06 and DD-PBE0 at 510 eV. (The cutoffs are smooth, and the program's warnings quote their upper ends, 10% higher.) Another method may prefer another site, spin or path than r²SCAN's. DD-PBE0 is PBE0 with 1/ε∞ of exact exchange, here 0.54. A full shell with a wide gap was tested for a magnetic state only in r²SCAN. There is no spin–orbit coupling, and no thermal or zero-point term. A cell's highest filled and lowest empty Kohn–Sham levels are given where they lie at the guest, shifted for its images, which can put them outside the gap.", "cells": "The film is modelled by 5 periodic cells, with no surface, which were chosen from 12 for a low energy and a wide gap. Each was built from chosen groups, with no dangling bond, by Wooten, Winer and Weaire's bond switching on our own rough springs, at a chosen 1.12 g/cm³ and around a pore about 1 nm wide, so its chemistry is assumed, and a deposited film has more defects. The learned potential PET-MAD-S 1.6 then relaxed each, with or without a brief anneal, and kept whichever of 50 or more local disturbances lowered it, and r²SCAN+rVV10 relaxed it to zero stress. This record uses 3 of them.", "check_against_measurements": "This film and charge haven't been checked. In the method's main check, which it missed, singly charged ions' barriers in SiO₂ and As₂Se₃ were about a quarter too low. Six looser comparisons were from 56% too low to 31% too high, and four disputed or doubtful measurements were missed by factors of 2 to 9.", "known_errors": "Cells' barriers scatter by a median 21% of their mean. A missed chain leaves a barrier too high, and a missed site too low. Searched twice as hard from another seed, 11 barriers under 2.8 eV moved by a mean of 7% (37% at worst). Higher ones are usually too high: 11 moved by a mean of 12% (39% at worst), mostly downwards. The RPA, at r²SCAN's structures, differed from 113 full shells' barriers by a mean of 4%, and VASP's r²SCAN from 14 barriers by 1%. In cells four times as large, 9 barriers at charge +1 moved by a mean of 1.4%, and 3 other saddles weren't found again. Real films have rarer and deeper traps, and other defects, than a few small cells do.", "film_alone": {"atoms_in_a_cell": {"Si": 27, "C": 18, "O": 45, "H": 54}, "density_g_per_cm3": 1.29, "r²SCAN_permittivity_at_Γ_as_a_median_of_three_cells": {"static": 2.59, "optical": 1.85}, "gap_at_Γ_eV": {"r²SCAN": 6.39, "r²SCAN+rVV10": 6.26, "PBEsol": 5.65, "HSE06": 7.02, "DD-PBE0": 10.24}}, "definitions": "A cell's barrier is the highest top on the lowest chain of hops found that takes the guest from its lowest site to a site at least 10 Å away, and counts from the lowest site. The search, in r²SCAN, pulled the guest from the low sites in many directions, ran elastic bands between some of them, converged the saddles that mattered, and relaxed to both sides of each. The other methods were run only at the first site and r²SCAN's one or two highest tops, so they can miss their own highest. It's that atom's own barrier, with no field and no other defect. The charge is the whole cell's, and the barrier has no correction for its images. The film's strain energy is that of its atoms as they stand, with the guest taken away, over the untouched film. Its lasting change compares the last site with the first, each emptied and relaxed. Two of the film's atoms count as bonded up to 0.33 Å over their covalent radii's sum, unless both are Si, Ge, B or P and they share two or more N, O or C neighbours. A bond is listed as broken or made only if their distance also changes by over 0.5 Å, and a metal's contacts with metals, Si or Ge aren't listed.", "this_charge's_mean_energy_over_the_stablest_at_mid-gap_eV": {"r²SCAN": 0.0, "HSE06": 0.0}, "mean_barrier_eV": {"r²SCAN": 4.52, "r²SCAN+rVV10": 4.41, "PBEsol": 4.36, "HSE06": 4.66, "DD-PBE0": 4.82}, "methods_spread_percent_of_r²SCAN's": 10, "methods_agree_on_the_cells'_order": false, "rates": {"about": "log₁₀ of the rate a second of such a move, from each method's mean barrier, with an assumed prefactor of 10¹³ a second, no field, and the film and the charge unchanged. An error of 0.2 eV is 1.5 powers of ten at 400 °C.", "100 °C": {"r²SCAN": -48.0, "r²SCAN+rVV10": -46.6, "PBEsol": -45.9, "HSE06": -49.9, "DD-PBE0": -52.1, "r²SCAN's_slowest_and_fastest_cells": [-53.1, -39.7]}, "400 °C": {"r²SCAN": -20.8, "r²SCAN+rVV10": -20.0, "PBEsol": -19.6, "HSE06": -21.9, "DD-PBE0": -23.1, "r²SCAN's_slowest_and_fastest_cells": [-23.6, -16.2]}}, "by_cell": {"cell 1": {"search": "318 pulls (119 of them drawing together atoms of the film that had lost a bond) and 10 bands met 310 sites and 6 converged saddles, in 25,217 force calls, of which the last 8,367 gained little or nothing.", "barrier_eV": {"r²SCAN": 4.78, "r²SCAN+rVV10": 4.62, "PBEsol": 4.38, "HSE06": 4.99, "DD-PBE0": 5.21}, "r²SCAN": {"lowest_site": {"film's_bonds_changed": {"broken": {"Si–C": 1, "C–H": 3}, "made": {"C–C": 1}}, "neighbours_Å": "H 1.57, H 1.59, H 1.64, C 2.17, C 2.26, O 2.46", "guest's_Bader_charge_e": 0.2, "cell's_moment_μB": 0, "highest_filled_level": {"over_the_film's_valence_edge_eV": 2.23, "share_on_the_guest": 0.6}, "lowest_empty_level": {"over_the_film's_valence_edge_eV": 4.68, "share_on_the_guest": 0.34}, "film's_strain_energy_eV": 9.38, "atoms_within_3.6_Å_of_the_guest_xyz": "H 0.72 -1.37 0.25; H 1.30 0.71 -0.58; H -0.13 0.42 1.58; C -0.49 0.32 -2.09; C -0.57 -1.08 -1.91; Si 1.89 0.50 1.33; O -2.28 -0.90 0.13; H -1.40 0.92 -2.02; H 0.29 0.75 -2.70; H 0.21 -1.70 -2.32; Si -2.12 -1.80 -1.27; O 1.89 2.08 1.81; O 2.02 -0.41 2.71; O 3.36 0.30 0.61"}, "highest_top": {"distance_from_the_lowest_site_Å": 3.1, "film's_bonds_changed_since_then": {"made": {"Si–C": 1, "C–H": 1}}, "neighbours_Å": "H 1.54, H 1.57, H 1.57, C 2.71", "guest's_Bader_charge_e": 0.44, "cell's_moment_μB": 0, "highest_filled_level": {"over_the_film's_valence_edge_eV": 2.94, "share_on_the_guest": 0.61}, "lowest_empty_level": {"over_the_film's_valence_edge_eV": 5.42, "share_on_the_guest": 0.39}, "film's_strain_energy_eV": 10.95, "atoms_within_3.6_Å_of_the_guest_xyz": "H -0.43 -0.10 1.47; H -0.24 1.41 0.63; H 1.37 -0.49 0.59; C -0.96 -1.49 1.10; H -0.59 -2.47 0.63; C 1.01 1.65 -1.90; H -0.73 -1.66 2.18; H 0.24 2.36 -1.60; O -2.95 -0.17 -0.24; O -1.90 1.39 -1.93; Si 2.44 1.76 -0.50; H 0.95 -0.31 -2.98; H 0.78 -0.42 3.03; C 0.52 0.70 -3.05; O 2.76 1.27 1.05; Si -2.79 -1.33 0.87; Si -1.36 0.47 -3.15; Si -3.12 1.27 -0.88; O 0.81 2.71 2.19"}, "hops": [{"top_eV": 3.49, "neighbours_at_the_top_Å": "H 1.59, C 2.02, O 2.15, O 2.49", "next_site_eV": 0.68, "neighbours_there_Å": "H 1.57, H 1.58, C 2.08, Si 2.30, O 2.47, O 2.56", "guest_moves_Å": 0.9, "film's_largest_move_Å": 2.0}, {"top_eV": 4.78, "top_is": "the highest point of a pull or a band, as no saddle converged", "neighbours_at_the_top_Å": "H 1.54, H 1.57, H 1.57, C 2.71", "next_site_eV": 1.79, "neighbours_there_Å": "H 1.57, H 1.58, H 1.60, H 1.93, C 2.10, H 2.29, O 2.31", "guest_moves_Å": 6.7, "film's_largest_move_Å": 7.0, "lesser_sites_passed": 2}, {"top_eV": 4.16, "top_is": "the highest point of a pull or a band, as no saddle converged", "neighbours_at_the_top_Å": "H 1.59, H 1.59, H 1.87, H 1.89, H 2.26", "next_site_eV": 2.19, "neighbours_there_Å": "H 1.56, H 1.58, H 1.59, H 2.09, C 2.10, H 2.21, H 2.22", "guest_moves_Å": 1.0, "film's_largest_move_Å": 2.8, "lesser_sites_passed": 1}, {"top_eV": 4.16, "top_is": "the highest point of a pull or a band, as no saddle converged", "neighbours_at_the_top_Å": "H 1.59, H 1.59, H 1.87, H 1.89, H 2.26", "next_site_eV": 2.19, "neighbours_there_Å": "H 1.56, H 1.58, H 1.59, C 2.10, H 2.10, H 2.20, H 2.22", "guest_moves_Å": 0.0, "film's_largest_move_Å": 2.5}, {"top_eV": 4.2, "top_is": "the highest point of a pull or a band, as no saddle converged", "neighbours_at_the_top_Å": "H 1.59, H 1.63, H 1.86, H 1.92, H 2.31, H 2.33", "next_site_eV": 1.9, "neighbours_there_Å": "H 1.55, H 1.57, H 1.59, C 2.08, O 2.45, O 2.48", "guest_moves_Å": 3.2, "film's_largest_move_Å": 3.9, "lesser_sites_passed": 6}, {"top_eV": 4.35, "top_is": "the highest point of a pull or a band, as no saddle converged", "neighbours_at_the_top_Å": "H 1.56, H 1.57, H 1.58, H 1.71, O 2.35, C 2.52", "next_site_eV": 1.86, "neighbours_there_Å": "H 1.57, H 1.57, H 1.57, H 1.57, C 2.15, C 2.16, O 2.47", "guest_moves_Å": 1.0, "film's_largest_move_Å": 3.9}], "film's_bonds_changed_at_the_end": {"broken": {"C–H": 3}, "made": {"Si–C": 1, "C–H": 2}}, "lasting_change_in_the_film_eV": -0.6}}, "cell 2": {"search": "189 pulls (70 of them drawing together atoms of the film that had lost a bond) and 5 bands met 193 sites and 10 converged saddles, in 15,984 force calls, of which the last 8,358 gained little or nothing.", "barrier_eV": {"r²SCAN+rVV10": 4.79, "PBEsol": 4.6, "HSE06": 4.95, "DD-PBE0": 5.16}, "r²SCAN": {"lowest_site": {"film's_bonds_changed": {"broken": {"Si–C": 1, "C–H": 1}}, "neighbours_Å": "H 1.59, C 1.99, C 1.99, Si 2.30", "guest's_Bader_charge_e": 0.04, "cell's_moment_μB": 0, "highest_filled_level": {"over_the_film's_valence_edge_eV": 2.21, "share_on_the_guest": 0.69}, "lowest_empty_level": {"over_the_film's_valence_edge_eV": 4.63, "share_on_the_guest": 0.38}, "film's_strain_energy_eV": 8.85, "atoms_within_3.6_Å_of_the_guest_xyz": "H 1.02 -0.41 1.15; C 0.81 1.03 -1.50; C -1.19 -1.51 -0.53; Si -1.16 1.57 1.21; H 1.36 1.84 -0.99; H -0.58 -2.14 -1.21; H -2.05 -1.12 -1.09; H 0.03 1.48 -2.12; H 1.51 0.44 -2.10; H 3.05 -0.11 0.00; O -2.06 0.83 2.37; O -0.18 2.62 2.00; Si -1.84 -2.64 0.82; O -2.18 2.50 0.31"}, "highest_top": {"distance_from_the_lowest_site_Å": 8.1, "film's_bonds_changed_since_then": {"broken": {"Si–C": 1, "C–H": 1}, "made": {"Si–H": 1, "C–H": 1}}, "neighbours_Å": "C 1.87, C 2.04, H 2.29, Si 2.65", "guest's_Bader_charge_e": 0.41, "cell's_moment_μB": 0.0, "guest's_Hirshfeld_moment_μB": 0.03, "highest_filled_level": {"over_the_film's_valence_edge_eV": 3.04, "share_on_the_guest": 0.74}, "lowest_empty_level": {"over_the_film's_valence_edge_eV": 4.41, "share_on_the_guest": 0.57}, "film's_strain_energy_eV": 10.04, "atoms_within_3.6_Å_of_the_guest_xyz": "C 1.60 -0.12 -0.96; C -0.26 -1.89 -0.72; H -1.25 0.10 1.91; H -1.82 -1.43 1.13; H -0.58 -1.80 -1.78; H 0.70 -2.41 -0.76; H 1.81 -0.98 -1.63; Si 1.98 -0.63 1.65; H 2.42 0.62 -0.90; H -1.00 -2.55 -0.23; C -1.62 -0.94 2.08; O 1.76 2.30 0.35; O 1.18 -1.54 2.75; O 2.56 0.79 2.27"}, "hops": [{"top_eV": 3.76, "neighbours_at_the_top_Å": "H 1.57, C 1.91, C 2.04, H 2.12", "next_site_eV": 1.93, "neighbours_there_Å": "H 1.63, C 1.81, C 1.83, Si 2.34", "guest_moves_Å": 5.3, "film's_largest_move_Å": 6.0, "lesser_sites_passed": 4}, {"top_eV": 3.03, "neighbours_at_the_top_Å": "H 1.59, C 1.79, C 1.91", "next_site_eV": 1.9, "neighbours_there_Å": "H 1.57, C 1.82, C 2.06, O 2.37, O 2.62", "guest_moves_Å": 1.8, "film's_largest_move_Å": 3.5}, {"top_eV": 2.22, "top_is": "the highest point of a pull or a band, as no saddle converged", "neighbours_at_the_top_Å": "C 2.01, C 2.03, O 2.35, O 2.36", "next_site_eV": 1.29, "neighbours_there_Å": "C 1.82, C 2.03, O 2.22, Si 2.25", "guest_moves_Å": 1.1, "film's_largest_move_Å": 3.0}, {"top_is": "the highest point of a pull or a band, as no saddle converged", "neighbours_at_the_top_Å": "C 1.87, C 2.04, H 2.29, Si 2.65", "next_site_eV": 1.16, "neighbours_there_Å": "H 1.56, C 2.00, C 2.02, C 2.04", "guest_moves_Å": 2.3, "film's_largest_move_Å": 3.6}, {"top_eV": 2.89, "top_is": "the highest point of a pull or a band, as no saddle converged", "neighbours_at_the_top_Å": "H 1.65, C 2.04, H 2.08, C 2.10, O 2.47, Si 2.66", "next_site_eV": 1.26, "neighbours_there_Å": "H 1.57, C 1.99, C 2.00, C 2.02", "guest_moves_Å": 1.4, "film's_largest_move_Å": 2.1, "lesser_sites_passed": 1}, {"top_eV": 4.15, "top_is": "the highest point of a pull or a band, as no saddle converged", "neighbours_at_the_top_Å": "H 1.69, C 2.09, C 2.09", "next_site_eV": 2.88, "neighbours_there_Å": "H 1.77, C 1.90, C 2.02, O 2.18, O 2.56", "guest_moves_Å": 3.7, "film's_largest_move_Å": 5.5}], "film's_bonds_changed_at_the_end": {"broken": {"Si–C": 1, "C–H": 2}, "made": {"Si–C": 1, "Si–H": 1, "C–H": 2}}, "lasting_change_in_the_film_eV": -0.04}}, "cell 3": {"search": "212 pulls (62 of them drawing together atoms of the film that had lost a bond) and 7 bands met 215 sites and 8 converged saddles, in 18,242 force calls, of which the last 8,724 gained little or nothing.", "barrier_eV": {"r²SCAN": 3.9, "r²SCAN+rVV10": 3.82, "PBEsol": 4.11, "HSE06": 4.04, "DD-PBE0": 4.08}, "r²SCAN": {"lowest_site": {"film's_bonds_changed": {"broken": {"Si–C": 1, "C–H": 1}}, "neighbours_Å": "H 1.58, C 1.98, C 2.00, Si 2.28", "guest's_Bader_charge_e": 0.04, "cell's_moment_μB": 0, "highest_filled_level": {"over_the_film's_valence_edge_eV": 2.27, "share_on_the_guest": 0.65}, "lowest_empty_level": {"over_the_film's_valence_edge_eV": 4.73, "share_on_the_guest": 0.38}, "film's_strain_energy_eV": 9.11, "atoms_within_3.6_Å_of_the_guest_xyz": "H 0.14 0.32 1.55; C 0.90 1.41 -1.06; C -1.81 -0.74 -0.41; Si 1.36 -1.82 -0.19; H 1.83 1.48 -0.45; H -1.86 -1.50 0.40; H -2.56 0.03 -0.20; H 0.39 2.37 -1.07; H 1.20 1.11 -2.08; O 0.62 -3.05 0.61; O 1.51 -2.31 -1.76; Si -2.14 -1.58 -2.04; O 2.91 -1.72 0.35"}, "highest_top": {"distance_from_the_lowest_site_Å": 7.8, "film's_bonds_changed_since_then": {"broken": {"Si–C": 1, "C–H": 1}, "made": {"Si–C": 1, "C–H": 1}}, "neighbours_Å": "H 1.57, C 1.87, H 2.28", "guest's_Bader_charge_e": 0.31, "cell's_moment_μB": 0.0, "guest's_Hirshfeld_moment_μB": 0.02, "highest_filled_level": {"over_the_film's_valence_edge_eV": 2.88, "share_on_the_guest": 0.72}, "lowest_empty_level": {"over_the_film's_valence_edge_eV": 4.24, "share_on_the_guest": 0.68}, "film's_strain_energy_eV": 7.95, "atoms_within_3.6_Å_of_the_guest_xyz": "H -1.45 0.56 -0.20; C 0.08 -0.06 1.87; H -0.39 -1.20 -1.90; H 1.00 -0.44 2.33; H -0.67 0.30 2.59; Si -1.11 -2.10 1.56; C -0.59 -2.26 -2.11; O 2.75 -1.55 -1.35; O -1.18 -3.36 0.49"}, "hops": [{"top_eV": 3.83, "top_is": "the highest point of a pull or a band, as no saddle converged", "neighbours_at_the_top_Å": "H 1.56, C 2.01, C 2.04", "next_site_eV": 0.34, "neighbours_there_Å": "H 1.56, C 1.99, C 2.03, H 2.09, Si 2.31", "guest_moves_Å": 1.0, "film's_largest_move_Å": 2.9}, {"top_eV": 1.69, "top_is": "the highest point of a pull or a band, as no saddle converged", "neighbours_at_the_top_Å": "H 1.65, C 2.01, Si 2.26", "next_site_eV": 0.48, "neighbours_there_Å": "H 1.56, C 2.00, C 2.06, Si 2.28, O 2.56", "guest_moves_Å": 0.9, "film's_largest_move_Å": 1.8}, {"top_eV": 1.99, "top_is": "the highest point of a pull or a band, as no saddle converged", "neighbours_at_the_top_Å": "H 1.59, H 1.97, C 2.10, C 2.20, O 2.25, Si 2.26, O 2.57", "next_site_eV": 0.63, "neighbours_there_Å": "H 1.55, H 1.58, C 2.05, C 2.10, O 2.38, O 2.41", "guest_moves_Å": 1.4, "film's_largest_move_Å": 2.6, "lesser_sites_passed": 2}, {"top_eV": 3.13, "top_is": "the highest point of a pull or a band, as no saddle converged", "neighbours_at_the_top_Å": "H 1.55, H 1.60, C 2.07, O 2.08, C 2.59", "next_site_eV": 0.34, "neighbours_there_Å": "H 1.57, C 1.83, Si 2.30, O 2.32, O 2.55", "guest_moves_Å": 3.5, "film's_largest_move_Å": 4.2, "lesser_sites_passed": 8}, {"top_eV": 3.9, "top_is": "the highest point of a pull or a band, as no saddle converged", "neighbours_at_the_top_Å": "H 1.57, C 1.87, H 2.28", "next_site_eV": 0.5, "neighbours_there_Å": "H 1.58, H 1.59, C 2.00, C 2.04", "guest_moves_Å": 2.1, "film's_largest_move_Å": 3.4, "lesser_sites_passed": 1}, {"top_eV": 3.42, "top_is": "the highest point of a pull or a band, as no saddle converged", "neighbours_at_the_top_Å": "H 1.56, H 1.60, C 1.97, O 2.47", "next_site_eV": 3.29, "neighbours_there_Å": "H 1.56, H 1.60, C 1.98, O 2.34, O 2.39", "guest_moves_Å": 2.9, "film's_largest_move_Å": 4.6}], "film's_bonds_changed_at_the_end": {"broken": {"C–H": 2}, "made": {"Si–C": 1, "C–H": 1}}, "lasting_change_in_the_film_eV": 3.67}}}, "doubts": ["Some of these results are doubtful; see the notes after them."], "notes_on_the_results": {"doubts": ["The highest top in cell 1 is the highest point of a pull or a band, as no saddle converged, so it's rough.", "The highest top in cell 2 is the highest point of a pull or a band, as no saddle converged, so it's rough.", "The highest top in cell 3 is the highest point of a pull or a band, as no saddle converged, so it's rough.", "In cell 3 the single points put the barrier far from the search's own, so an electronic state probably differs.", "In cell 3 the guest leaves the film damaged, so a lower way probably exists, which may be a collective one."]}, "run_times": ["further relaxations at one charge, in r²SCAN at the searches' cutoff, in our DFT code, 3 runs (145 atoms): 166 to 196 s each on one H100.", "a stretch of the search for hops, in r²SCAN at the searches' cutoff, in our DFT code, 6 runs (145 atoms): 446 to 2,791 s each on one H100.", "searches for saddles and their ends with a learned potential, and not DFT, 6 runs (145 atoms): 787 to 1,004 s each on one shared H100.", "single points in r²SCAN, with the search for lower states, in our DFT code, 12 runs (144 to 145 atoms): 215 to 2,336 s each on 8 vCPUs (AMD EPYC 9755).", "single points in r²SCAN, then r²SCAN+rVV10, then PBEsol, with the search for lower states, in our DFT code, 7 runs (145 atoms): 321 to 1,829 s each on 8 vCPUs (AMD EPYC 9755).", "single points in HSE06, then DD-PBE0, with the search for lower states, in our DFT code, 7 runs (145 atoms): 38 to 148 s each on one H100.", "relaxations of the film with the guest taken out, in r²SCAN at the searches' cutoff, in our DFT code, 3 runs (144 atoms): 856 to 1,165 s each on 4 vCPUs (AMD EPYC 9755).", "bands that could complete a lower chain, in r²SCAN at the searches' cutoff, in our DFT code (145 atoms): 41 s on one H100."]}